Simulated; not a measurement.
{"material": "amorphous SiO₂/largely crystalline HfO₂ with an oxide layer of 75% Ti and 25% C", "family": "dipole layers between amorphous silica and largely crystalline hafnia", "design": {"dopant": "Ti", "codopant": "C", "share": 25}, "added_cations_1e14_per_cm2": {"C": 1.81, "Ti": 5.44}, "method": "Learned potentials made this structure. NEP89 quenched the two films, and PET-MAD relaxed them, and then, with every mass set to 25 u, melted the middle of the stack at 5000 K, held it at 3200 K for 4.5 ps, cooled it to 1400 K in 9 ps and then to 100 K, and relaxed it. r²SCAN at 500 eV (PAW, Γ point, dipole correction) then relaxed it for up to 12 steps, towards 0.12 eV/Å. Atoms tagged 0 stayed where the potentials put them, and those tagged 2 moved as one body. The undoped stacks' and crystalline oxides' values were calculated beforehand in the DFT code, with the same PAW files. A threshold shift is the vacuum step of a blank, which is the same stack with a layer of HfO₂, less this stack's. In trials with C alone, no chain of bonds joined the silica to the hafnia in 12 of 16 cells. The shift of such a cell is that of two separate faces with the oxide between them, and not of a bonded gate stack. About half of the carbon was free CO₂.", "check_against_measurements": "This method missed its check: for six elements, differences between mean shifts were 0.32 V off, where 0.25 was allowed and predicting no change gives 0.44. That supports a large change's direction, and not its size. The other quantities are unchecked. No measured shift was compared for C. Measured with Ti alone, in other stacks: about +0.25 V for 1 nm of its oxide (Maeng et al., Applied Physics Letters 96, 082905, 2010).", "limits": "There is no silicon channel, gate metal or fixed charge, and the layer was put at the interface by hand. The potentials have no explicit long-range electrostatics. PET-MAD's energies favour large dipoles more than r²SCAN's do, so it probably exaggerates differences between layers. The slab's free faces can set its gap. The melt's height is fixed by an assumed volume for each oxide, which the added thickness mostly repeats.", "note": "This is one small glass. Its step scatters from glass to glass by 0.6 to 1.2 V, depending on the layer, so only the mean of many is a prediction. A state's shares are as the DFT code divides it among the atoms, and another division would give other shares.", "zero_of_the_shifts": "The blank only adds HfO₂ to HfO₂, which should shift nothing, yet its vacuum step lies 0.26 ± 0.05 V from that of the stack with no layer, for an unknown cause. So the zero of these shifts is unsure by about that much, and those from the blank were mostly more negative than the measured ones. This layer's mean shift is negative from the blank and positive from the stack with no layer, so the calculation doesn't show which way it moves a threshold.", "threshold_shift_of_all_cells_V": {"mean": -0.143, "standard_error": 0.059, "cells": 124, "mean_from_the_stack_with_no_layer": 0.131}, "r2SCAN": {"vacuum_step_hafnia_less_silica_eV": 0.017, "slab_gap_eV": 2.821, "highest_filled_state_shares": {"O": 0.94, "Si": 0.0, "Hf": 0.05, "Ti": 0.0, "C": 0.0}, "lowest_empty_state_shares": {"O": 0.22, "Si": 0.02, "Hf": 0.01, "Ti": 0.75, "C": 0.0}, "threshold_shift_V": -1.871, "largest_force_left_eV_per_angstrom": 0.109, "dopants": {"C": {"effective_coordination_number": 2.97, "oxygen_bond_angstrom": 1.28, "share_of_its_oxygens_on_Si": 0.5, "share_of_its_oxygens_on_Hf": 0.33}, "Ti": {"effective_coordination_number": 4.17, "oxygen_bond_angstrom": 1.833, "share_of_its_oxygens_on_Si": 0.57, "share_of_its_oxygens_on_Hf": 0.24}}, "Si_O_Si_bridges": 39, "oxygens_on_one_Si": 18, "O_O_bonds": 0}, "structure_from_the_learned_potentials": {"cell_angstrom": [10.5, 10.5, 29.0], "elements": "O O O O O O O O O O Si O O Si O Si O Si Si Si O O Si O Si Si O O O O O O O O O Si Si Si Si O O O O Si Si Si Si O O O O O O Si O Si Si Si O Si Si O O O Si O O O O O O O Hf O O Hf O O O Hf Hf O Hf O Hf Hf Hf Hf O Hf O O Hf O O O Hf Hf Hf O O O O O O O O O O O O Hf Hf O Hf Hf O O O Hf O O Hf O O O O O Hf O O O O O O Hf O O Hf O O O O Hf O Ti Ti Ti O C O O C O O O O O Ti O Ti Ti O O O O O O", "tags": "000000101001100110010111001110000001011111110011010100101011101010111111111211222211112211212122112222211112221211221211111121212122122122112222111111111111111111111111", "positions_angstrom": [[5.554, 1.892, 6.202], [6.562, 4.452, 5.694], [10.26, 9.547, 7.64], [0.335, 1.472, 8.758], [4.855, 10.169, 7.567], [3.696, 0.195, 5.226], [10.242, 3.173, 13.71], [0.95, 10.071, 5.313], [10.172, 8.219, 12.642], [6.982, 8.707, 7.668], [5.445, 3.518, 6.496], [4.406, 7.639, 13.321], [4.434, 0.888, 11.405], [2.313, 3.588, 6.13], [0.058, 5.784, 7.905], [3.536, 7.349, 9.636], [2.987, 5.463, 12.702], [0.138, 5.9, 6.291], [1.889, 1.726, 8.362], [3.898, 6.187, 13.897], [4.656, 7.613, 8.472], [2.136, 7.124, 8.799], [0.274, 7.597, 14.07], [7.881, 3.376, 9.173], [2.177, 0.62, 5.686], [10.296, 10.442, 8.968], [6.875, 3.724, 15.217], [1.565, 10.034, 12.525], [9.234, 2.475, 11.031], [8.821, 9.131, 5.609], [3.919, 3.954, 6.039], [5.776, 3.847, 8.086], [0.394, 7.495, 5.941], [2.238, 0.575, 7.295], [6.264, 9.827, 5.426], [5.872, 0.158, 11.161], [7.304, 8.705, 6.054], [3.253, 1.958, 11.222], [0.97, 6.11, 9.213], [1.694, 3.944, 15.687], [8.726, 0.55, 9.193], [6.624, 5.355, 10.363], [3.22, 8.382, 10.841], [3.022, 4.971, 11.16], [7.601, 5.665, 6.136], [6.919, 4.729, 8.89], [8.172, 1.925, 9.912], [6.16, 9.945, 12.61], [7.612, 5.646, 7.759], [3.98, 5.946, 10.298], [9.173, 5.46, 5.69], [9.528, 0.224, 12.518], [2.057, 3.175, 7.678], [10.387, 9.056, 6.097], [0.218, 9.673, 10.328], [5.102, 0.3, 6.082], [6.78, 5.196, 14.551], [5.566, 8.991, 8.432], [1.555, 5.072, 10.326], [0.072, 9.654, 11.972], [7.122, 2.15, 14.875], [7.103, 7.134, 5.6], [5.256, 5.334, 14.087], [1.957, 2.213, 5.264], [7.679, 5.641, 11.534], [1.336, 4.87, 5.78], [5.788, 9.524, 9.958], [7.512, 5.235, 13.022], [3.676, 3.514, 11.053], [9.261, 5.284, 10.966], [2.65, 1.566, 9.764], [6.833, 1.364, 10.659], [5.195, 3.116, 18.5], [9.844, 1.416, 17.837], [8.296, 6.6, 20.121], [1.338, 7.246, 22.242], [10.217, 8.375, 15.379], [9.7, 3.987, 19.123], [8.338, 5.88, 23.717], [10.089, 4.581, 23.346], [4.841, 1.997, 22.244], [4.841, 5.878, 23.714], [10.017, 5.769, 19.632], [8.396, 1.782, 20.118], [9.62, 0.076, 16.215], [5.021, 8.238, 17.712], [6.587, 9.83, 23.344], [6.591, 4.584, 23.344], [5.871, 1.109, 14.983], [6.69, 0.416, 19.653], [6.587, 8.357, 21.952], [2.293, 10.475, 17.482], [1.338, 1.995, 22.246], [3.019, 7.909, 18.2], [1.337, 8.686, 23.767], [8.336, 0.628, 23.721], [8.475, 7.601, 16.66], [9.95, 0.385, 19.604], [10.086, 9.832, 23.344], [3.089, 3.107, 21.96], [10.089, 3.107, 21.958], [8.335, 8.687, 23.764], [4.842, 3.437, 23.771], [5.072, 9.828, 18.959], [7.998, 9.415, 16.139], [5.21, 8.926, 15.847], [6.958, 4.293, 18.475], [4.835, 0.628, 23.716], [10.089, 8.357, 21.954], [3.088, 8.358, 21.954], [4.771, 1.729, 20.107], [8.338, 7.245, 22.239], [3.337, 6.079, 19.508], [1.299, 6.888, 20.037], [4.838, 7.246, 22.24], [3.09, 4.581, 23.346], [1.393, 1.692, 20.092], [1.339, 5.876, 23.715], [8.297, 7.201, 11.089], [6.415, 5.979, 19.466], [2.204, 5.105, 18.188], [4.726, 4.57, 19.842], [1.115, 8.273, 18.446], [4.78, 6.205, 17.932], [8.339, 3.438, 23.771], [8.278, 9.774, 19.645], [10.086, 5.828, 21.759], [8.328, 1.682, 15.846], [8.339, 1.995, 22.246], [4.925, 7.26, 20.17], [1.338, 3.435, 23.774], [3.081, 0.579, 21.76], [6.698, 1.771, 18.127], [3.088, 5.83, 21.76], [10.084, 0.579, 21.761], [2.912, 0.549, 19.657], [4.838, 8.686, 23.768], [6.586, 0.58, 21.76], [8.543, 2.998, 17.863], [6.961, 7.49, 18.017], [1.335, 0.627, 23.718], [6.59, 5.829, 21.757], [6.591, 3.108, 21.957], [3.087, 9.833, 23.345], [0.548, 0.621, 14.839], [2.099, 0.828, 14.023], [5.423, 9.964, 14.379], [0.058, 4.35, 15.077], [9.393, 4.139, 16.405], [2.902, 0.994, 16.993], [1.869, 7.776, 13.718], [2.346, 1.967, 12.591], [9.357, 6.56, 10.698], [3.49, 1.698, 17.934], [3.631, 10.139, 13.854], [10.314, 7.061, 10.062], [7.499, 6.343, 15.411], [10.436, 6.036, 14.278], [3.03, 4.832, 16.585], [3.211, 6.206, 15.346], [3.03, 8.694, 12.69], [9.267, 2.02, 12.748], [2.963, 1.309, 15.778], [4.424, 3.759, 16.794], [1.306, 9.654, 19.854], [10.175, 9.512, 17.831], [10.056, 6.909, 17.932], [7.573, 2.134, 13.322]]}, "structure_after_r2SCAN": {"cell_angstrom": [10.5, 10.5, 29.0], "elements": "O O O O O O O O O O Si O O Si O Si O Si Si Si O O Si O Si Si O O O O O O O O O Si Si Si Si O O O O Si Si Si Si O O O O O O Si O Si Si Si O Si Si O O O Si O O O O O O O Hf O O Hf O O O Hf Hf O Hf O Hf Hf Hf Hf O Hf O O Hf O O O Hf Hf Hf O O O O O O O O O O O O Hf Hf O Hf Hf O O O Hf O O Hf O O O O O Hf O O O O O O Hf O O Hf O O O O Hf O Ti Ti Ti O C O O C O O O O O Ti O Ti Ti O O O O O O", "tags": "000000101001100110010111001110000001011111110011010100101011101010111111111211222211112211212122112222211112221211221211111121212122122122112222111111111111111111111111", "positions_angstrom": [[5.554, 1.892, 6.202], [6.562, 4.452, 5.694], [10.26, 9.547, 7.64], [0.335, 1.472, 8.758], [4.855, 10.169, 7.567], [3.696, 0.195, 5.226], [10.299, 3.226, 13.439], [0.95, 10.071, 5.313], [10.232, 8.226, 12.524], [6.982, 8.707, 7.668], [5.445, 3.518, 6.496], [4.466, 7.577, 12.998], [4.516, 0.902, 11.34], [2.313, 3.588, 6.13], [0.058, 5.784, 7.905], [3.512, 7.366, 9.582], [3.04, 5.344, 12.611], [0.138, 5.9, 6.291], [1.889, 1.726, 8.362], [3.999, 6.167, 13.686], [4.656, 7.613, 8.472], [2.151, 7.086, 8.712], [0.386, 7.604, 13.904], [7.911, 3.399, 9.134], [2.177, 0.62, 5.686], [10.296, 10.442, 8.968], [6.958, 3.752, 15.116], [1.611, 10.079, 12.407], [9.316, 2.41, 10.916], [8.821, 9.131, 5.609], [3.919, 3.954, 6.039], [5.776, 3.847, 8.086], [0.394, 7.495, 5.941], [2.238, 0.575, 7.295], [6.264, 9.827, 5.426], [5.947, 0.179, 11.087], [7.304, 8.705, 6.054], [3.364, 1.985, 11.109], [1.002, 6.085, 9.181], [1.824, 3.938, 15.352], [8.72, 0.542, 9.106], [6.639, 5.372, 10.345], [3.178, 8.484, 10.68], [3.079, 4.929, 11.058], [7.601, 5.665, 6.136], [6.919, 4.729, 8.89], [8.208, 1.929, 9.828], [6.308, 9.963, 12.502], [7.612, 5.646, 7.759], [3.989, 5.994, 10.268], [9.173, 5.46, 5.69], [9.517, 0.208, 12.514], [2.057, 3.175, 7.678], [10.387, 9.056, 6.097], [0.207, 9.675, 10.301], [5.102, 0.3, 6.082], [6.877, 5.215, 14.427], [5.566, 8.991, 8.432], [1.601, 5.023, 10.253], [0.097, 9.692, 11.934], [7.154, 2.21, 14.636], [7.103, 7.134, 5.6], [5.379, 5.348, 13.877], [1.957, 2.213, 5.264], [7.745, 5.642, 11.469], [1.336, 4.87, 5.78], [5.832, 9.516, 9.935], [7.677, 5.206, 12.946], [3.813, 3.518, 10.847], [9.304, 5.285, 10.84], [2.704, 1.524, 9.71], [6.849, 1.398, 10.535], [5.299, 3.128, 18.145], [9.928, 1.384, 17.472], [8.418, 6.584, 19.717], [1.444, 7.253, 21.839], [10.41, 8.438, 15.2], [9.824, 3.956, 18.812], [8.444, 5.887, 23.315], [10.194, 4.588, 22.944], [4.946, 2.004, 21.842], [4.946, 5.884, 23.311], [10.14, 5.748, 19.26], [8.478, 1.796, 19.69], [9.7, 0.075, 15.868], [5.064, 8.195, 17.436], [6.692, 9.837, 22.941], [6.697, 4.591, 22.942], [5.903, 1.191, 14.827], [6.742, 0.423, 19.264], [6.692, 8.364, 21.549], [2.413, 10.468, 17.09], [1.443, 2.002, 21.843], [3.078, 7.842, 17.792], [1.443, 8.693, 23.364], [8.442, 0.635, 23.319], [8.555, 7.691, 16.438], [10.02, 0.344, 19.23], [10.192, 9.838, 22.942], [3.195, 3.114, 21.558], [10.194, 3.114, 21.556], [8.441, 8.694, 23.361], [4.947, 3.444, 23.368], [5.092, 9.84, 18.619], [8.061, 9.438, 15.697], [5.296, 8.882, 15.577], [7.06, 4.283, 18.143], [4.94, 0.635, 23.314], [10.194, 8.364, 21.552], [3.194, 8.365, 21.552], [4.904, 1.736, 19.723], [8.443, 7.252, 21.837], [3.425, 6.029, 19.158], [1.402, 6.896, 19.643], [4.943, 7.253, 21.837], [3.195, 4.588, 22.944], [1.495, 1.678, 19.699], [1.445, 5.883, 23.312], [8.367, 7.208, 11.048], [6.527, 5.965, 19.122], [2.305, 5.002, 17.888], [4.838, 4.557, 19.511], [1.191, 8.252, 18.034], [4.88, 6.142, 17.576], [8.445, 3.445, 23.369], [8.323, 9.777, 19.303], [10.191, 5.835, 21.356], [8.462, 1.67, 15.404], [8.444, 2.002, 21.844], [5.007, 7.272, 19.754], [1.443, 3.442, 23.372], [3.186, 0.586, 21.358], [6.783, 1.762, 17.718], [3.194, 5.837, 21.358], [10.19, 0.586, 21.359], [2.998, 0.513, 19.297], [4.943, 8.692, 23.365], [6.691, 0.586, 21.358], [8.644, 2.975, 17.6], [7.024, 7.546, 17.73], [1.441, 0.634, 23.316], [6.696, 5.836, 21.354], [6.697, 3.115, 21.555], [3.192, 9.84, 22.942], [0.676, 0.729, 14.625], [2.218, 0.877, 13.816], [5.549, 10.025, 14.235], [0.163, 4.358, 14.828], [9.51, 4.105, 16.135], [3.014, 1.019, 16.673], [1.969, 7.763, 13.532], [2.43, 2.067, 12.434], [9.418, 6.569, 10.634], [3.56, 1.718, 17.627], [3.741, 10.134, 13.669], [10.399, 7.072, 10.042], [7.59, 6.383, 15.246], [10.503, 6.063, 14.091], [3.148, 4.802, 16.287], [3.336, 6.257, 15.136], [3.111, 8.726, 12.542], [9.248, 2.033, 12.654], [3.118, 1.377, 15.473], [4.533, 3.719, 16.419], [1.392, 9.635, 19.438], [10.147, 9.454, 17.512], [10.17, 6.859, 17.552], [7.499, 2.287, 13.053]]}, "run_times": ["melt and quench of 2 cells with the learned potential PET-MAD, 64 runs (168 atoms): 2,254 to 6,858 s each on 4 vCPUs (AMD EPYC, Intel Xeon).", "r²SCAN relaxation, 124 runs (168 atoms): 97 to 1,110 s each on 16 vCPUs (AMD EPYC, Intel Xeon).", "HSE06 single point, 4 runs (168 atoms): 434 to 783 s each on 16 vCPUs (AMD EPYC, Intel Xeon)."]}